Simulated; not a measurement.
{"formula": "Zn(HSO4)2", "space_group": "P2_1/c", "property": "electric field gradients and quadrupole couplings", "method": {"name": "r²SCAN", "program": "dft", "known_error": "In our tests on 74 crystals, 83 quadrupole couplings of various elements lay typically 10% from the measured ones, and within 25% four times in five, though small ones can be far off."}, "notes": ["The gradients are for atoms at rest. Vzz is the tensor's principal value of largest size. A coupling is the size of eQVzz/h, for the isotope's tabulated quadrupole moment Q (Stone, IAEA, INDC(NDS)-0833, 2021). A site's number counts its element's sites in the structure's order.", "Our tests had no ²H. Where water or a CH₃, NH₃ or NH₄ group turns, a measured coupling is an average, and can be far smaller.", "The remaining notes are on the crystal's structure and ground state.", "The gap in r²SCAN is typically 20 to 30% too narrow, by our tests."], "caution": "Some of these results are doubtful; see the notes after them.", "values": {"sites": {"Zn": {"Vzz_1e21_V_per_m2": 2.23, "asymmetry": 0.34, "Vzz_axis": "towards a neighbouring O", "isotope": "67Zn", "quadrupole_coupling_size_MHz": 6.57, "highest_NQR_line_MHz": 1.93}, "H": {"Vzz_1e21_V_per_m2": 3.0, "asymmetry": 0.17, "isotope": "2H", "quadrupole_coupling_size_MHz": 0.208, "highest_NQR_line_MHz": 0.164}, "S": {"Vzz_1e21_V_per_m2": 3.77, "asymmetry": 0.22, "isotope": "33S", "quadrupole_coupling_size_MHz": 6.32, "highest_NQR_line_MHz": 3.19}, "O1": {"Vzz_1e21_V_per_m2": 14.0, "asymmetry": 0.11, "isotope": "17O", "quadrupole_coupling_size_MHz": 8.64, "highest_NQR_line_MHz": 2.59}, "O2": {"Vzz_1e21_V_per_m2": 14.3, "asymmetry": 0.32, "isotope": "17O", "quadrupole_coupling_size_MHz": 8.87, "highest_NQR_line_MHz": 2.61}, "O3": {"Vzz_1e21_V_per_m2": 15.3, "asymmetry": 0.93, "isotope": "17O", "quadrupole_coupling_size_MHz": 9.46, "highest_NQR_line_MHz": 2.53}, "O4": {"Vzz_1e21_V_per_m2": 14.1, "asymmetry": 0.26, "isotope": "17O", "quadrupole_coupling_size_MHz": 8.72, "highest_NQR_line_MHz": 2.58}}}, "structure": {"cell": {"a": 4.888, "b": 8.324, "c": 8.061, "beta": 117.83}, "sites": [["Zn", "2a", 0, 0, 0], ["H", "4e", 0.4257, 0.018, 0.6481], ["S", "4e", 0.3296, 0.6785, 0.2778], ["O", "4e", 0.0664, 0.6278, 0.3027], ["O", "4e", 0.3029, 0.6522, 0.7208], ["O", "4e", 0.3175, 0.5869, 0.1063], ["O", "4e", 0.3737, 0.1469, 0.0585]], "relaxed_in": "r²SCAN", "starting_structure": "a calculated one from the Materials Project"}, "ground_state": {"method": "r²SCAN", "program": "dft", "energy_above_hull_meV_per_atom": 0, "magnetic_order": "none"}, "notes_on_the_results": {"notes": ["Where the asymmetry is near 1, Vzz's sign and axis say little."]}, "run_times": {"this_property": ["r²SCAN single point with electric field gradients (26 atoms, 144 k-points): 9 s on 16 vCPUs (AMD EPYC)."]}}